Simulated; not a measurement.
{"property": "hyperfine couplings of a paramagnetic defect, as ESR and ENDOR would see them", "host": "α-quartz SiO₂", "formula": "SiO2", "defect": "As on a site of Si next to an interstitial H", "symbol": "As_Si–H_i", "charge": 1, "spin_S": "1/2", "method": "Every coupling is calculated by DFT, and not measured, in the plane-wave PAW program VASP 6.6.1 (a patched build), with the tensors as in Szász, Hornos, Marsman and Gali (Phys. Rev. B 88, 075202). Each is under its method's name: the screened hybrid HSE06; DD-PBE0, an unscreened hybrid with a share of 1/ε∞ = 0.417 of exact exchange (with ε∞ from r²SCAN in our DFT code); the meta-GGA r²SCAN; or the GGA PBEsol. With less exact exchange a trapped carrier tends to spread further. The cell has 144 sites, on r²SCAN's lattice from our DFT code, with the Γ point alone, a cutoff of 400 eV and the PAW files As_GW, H, O and Si_GW. The starting structure and the spin came from an earlier search over sites, shapes and spins, in r²SCAN and HSE06 in our DFT code. HSE06 relaxed it at that spin, aiming at forces under 0.05 eV/Å. Each method was then made self-consistent at that one structure and spin, from HSE06's orbitals. The contact term includes VASP's perturbative term for the core's polarisation at O, which VASP finds with a GGA's potential in every method. It leaves out the frozen core's polarisation at As and Si. The calculation is scalar-relativistic, with no spin–orbit coupling, and so has no g shift and no orbital term. It has no vibrations either. Nuclear spins, moments and abundances are from EasySpin's table, after Stone (IAEA INDC(NDS)-0658 and 0650).", "lab_check": "For nuclei other than transition-metal guests' own, the method passed its check against 73 measured couplings of 45 centres: HSE06's median error in a coupling's size was 7%, with 65 within 30%. DD-PBE0's was 7%, r²SCAN's 10% and PBEsol's 19%. HSE06's median error in 16 measured quadrupole couplings' sizes was 8%, and 58 of 71 centres had the point group of their source's model. Signs weren't checked, and many of the measured values were read from abstracts or from others' tables. Another 8 measured centres have no finished calculation.", "known_error": "In tests in HSE06 on a few centres, the largest coupling of the atom with the most spin changed by up to 7% in a cell twice as large (5 centres, in SiC, AlN, Si₃N₄ and HfO₂), by up to 3% with a higher cutoff and finer grids (9 centres), and by under 1% when relaxed further (10). In the first two of those tests, weaker couplings changed by up to 11% and 6%. All of those were at the Γ point. For five more centres in smaller cells of InGaZnO₄, In₂O₃ and ZnO, three of them at a mean-value point, the higher cutoff and finer grids changed none by over 4%. In narrower gaps the spin reaches further, and the errors are larger: for Se⁺ in Si, in PBEsol, 512 sites on a mesh changed the nearest Si's coupling by about 20%, and a weaker one by over a factor of two. Each PAW file was tested on a few small radicals or free ions, against all-electron X2C in PySCF in the same functional, with the coupling's operator by our own code. Each isotope below has VASP's error in a for the worst test with s-like spin, and for the worst with pure p or d spin, whose a comes from polarisation alone, where there was such a test. Those errors are percentages of the all-electron HSE06 value, and a positive one lies on the side away from zero. With p or d spin, much of r²SCAN's and PBEsol's difference from HSE06 in a is this error in the core's treatment, so b and the atoms' spins compare the functionals more fairly. The field gradients weren't tested in that way. Quadrupole couplings of B, Zn, Ga, Ge and In may be somewhat off. Searching 61 defects again, with three times the random moves, found a lower state at 7 of their 183 stable charges (4%).", "definitions": "Couplings are for H = S·A·I, with the state's whole spin S, and include the sign of the isotope's magnetic moment. The isotropic part a is the contact term. The axial part b is half of the dipolar principal value of largest size, so an axial tensor has a + 2b along its axis and a − b across it. At g = 2, 28.0 MHz splits a line by 1 mT. Vzz is the electric field gradient's principal value of largest size, and η is |Vxx − Vyy|/|Vzz|. In the methods other than HSE06, b and Vzz are from the principal values whose axes lie nearest to HSE06's. An atom's spin is the net spin, in electrons, of all the space that is nearer to it than to any other atom, so a vacancy's is shared among its neighbours. The parts by angular momentum are those within its PAW sphere, which misses much of a diffuse orbital and can take in some of a neighbour's. Places are in Å from the defect's middle. They and the axes are in the Cartesian frame of the primitive cell below. A small v is a vacancy.", "notes": ["In the search this charge was never the lowest, at any Fermi level in the gap, so it would be seen only out of equilibrium, as after light or irradiation."], "structure_in_HSE06": {"in_words": "One As lies on a 4-fold site of Si, with 4 O at 1.71 to 2.20 Å. One H lies between the sites, with 1 O at 0.99 Å. Those two atoms are 2.73 Å apart.", "atoms_as_element_x_y_z_spin": ["As 0.66 1.06 0.56 0.40", "H -0.66 -1.06 -0.56 0.01", "O 0.15 -0.56 -0.84 0.18", "O -0.03 2.51 -0.03 0.11", "O -0.46 0.45 1.71 0.04", "O 1.97 1.64 1.52 0.21", "O -2.29 -1.90 -0.24 0.00"]}, "spin_on_all_atoms_by_element": {"HSE06": {"As": 0.4, "H": 0.01, "O": 0.58, "Si": 0.01}, "DD-PBE0": {"As": 0.42, "H": 0.01, "O": 0.56, "Si": 0.01}, "r²SCAN": {"As": 0.39, "H": 0.01, "O": 0.59, "Si": 0.01}, "PBEsol": {"As": 0.36, "H": 0.02, "O": 0.6, "Si": 0.01}}, "isotopes": {"⁷⁵As": {"I": "3/2", "γ/2π_MHz/T": 7.315, "Q_barn": 0.314, "natural_abundance_percent": 100.0, "tests_on_radicals": {"with s-like spin": {"all_electron_a_in_HSE06_MHz": 1127, "VASP's_error_percent": {"HSE06": 2, "r²SCAN": -3, "PBEsol": 3}}, "with pure p spin": {"all_electron_a_in_HSE06_MHz": -25.0, "VASP's_error_percent": {"HSE06": 43, "r²SCAN": 218, "PBEsol": -30}}, "VASP's_error_in_b_in_HSE06_percent": 1}}, "¹H": {"I": "1/2", "γ/2π_MHz/T": 42.577, "natural_abundance_percent": 99.9885, "tests_on_radicals": {"with s-like spin": {"all_electron_a_in_HSE06_MHz": 1440, "VASP's_error_percent": {"HSE06": 0, "r²SCAN": 1, "PBEsol": 0}}}}, "¹⁷O": {"I": "5/2", "γ/2π_MHz/T": -5.774, "Q_barn": -0.0256, "natural_abundance_percent": 0.038, "tests_on_radicals": {"with s-like spin": {"all_electron_a_in_HSE06_MHz": -275, "VASP's_error_percent": {"HSE06": 3, "r²SCAN": 15, "PBEsol": 6}}, "with pure p spin": {"all_electron_a_in_HSE06_MHz": -58.8, "VASP's_error_percent": {"HSE06": 5, "r²SCAN": 69, "PBEsol": 19}}, "VASP's_error_in_b_in_HSE06_percent": 2}}, "²⁹Si": {"I": "1/2", "γ/2π_MHz/T": -8.465, "natural_abundance_percent": 4.6832, "tests_on_radicals": {"with s-like spin": {"all_electron_a_in_HSE06_MHz": -416, "VASP's_error_percent": {"HSE06": 1, "r²SCAN": -5, "PBEsol": 2}}, "with pure p spin": {"all_electron_a_in_HSE06_MHz": -145, "VASP's_error_percent": {"HSE06": 3, "r²SCAN": -15, "PBEsol": 8}}, "VASP's_error_in_b_in_HSE06_percent": -1}}}, "about_the_shells": "No symmetry was imposed on the runs. The approximate point group has those of the crystal's operations that keep the nearby atoms within 0.07 Å (0.2 Å in a flexible network, if its bonds match), and the main spins and their couplings within 15%, in HSE06 or on a mesh if one was run. Spins and tensors are averaged over it, since the supercell and its k-point often have less symmetry than the defect. Where they split like nuclei by more than that, the group found is too low. A shell is the nuclei of one element that lie about as far from the defect's middle and whose principal values match within about 5% of the largest, by symmetry or by chance. Its values are their mean, and its place, neighbours and axis are those of one of them. Only the defect's own atoms, those with the most spin and the most strongly coupled are given, and none that lies nearly as close to the defect's image in the next cell. The values are for one frozen structure, whose spin can be gathered on fewer atoms than ESR finds. A real centre that hops or tunnels between like distortions shows their average, and one on another of the host's sites may differ.", "approximate_point_group": "C1", "shells": [{"nucleus": "⁷⁵As", "count": 1, "role": "the defect's own and the one with the most spin in HSE06", "place_Å": "0.66 1.06 0.56", "neighbours": "4 O at 1.71 to 2.20 Å", "spin_on_each_atom": {"HSE06": 0.401, "DD-PBE0": 0.417, "r²SCAN": 0.388, "PBEsol": 0.365}, "spin_in_its_sphere_in_HSE06": {"s": 0.17, "p": 0.126, "d": 0.006}, "isotropic_a_MHz": {"HSE06": 4126, "DD-PBE0": 4286, "r²SCAN": 3974, "PBEsol": 3823}, "axial_b_MHz": {"HSE06": 114, "DD-PBE0": 127, "r²SCAN": 106, "PBEsol": 88.7}, "principal_values_in_HSE06_MHz": [4354, 4024, 4002], "axis_of_b_in_HSE06": "-0.41 0.62 0.67", "quadrupole_coupling_eQVzz/h_MHz": {"HSE06": -76.8, "DD-PBE0": -81.8, "r²SCAN": -78.2, "PBEsol": -67.9}, "η_in_HSE06": 0.57}, {"nucleus": "¹H", "count": 1, "role": "the defect's own", "place_Å": "-0.66 -1.06 -0.56", "from_the_nearest_atom_with_the_most_spin_Å": 2.73, "neighbours": "1 O at 0.99 Å", "spin_on_each_atom": {"HSE06": 0.015, "DD-PBE0": 0.013, "r²SCAN": 0.015, "PBEsol": 0.016}, "spin_in_its_sphere_in_HSE06": {"s": 0.002, "p": 0.002}, "isotropic_a_MHz": {"HSE06": 7.54, "DD-PBE0": 6.05, "r²SCAN": 7.26, "PBEsol": 8.73}, "axial_b_MHz": {"HSE06": 9.79, "DD-PBE0": 10.1, "r²SCAN": 9.99, "PBEsol": 9.29}, "principal_values_in_HSE06_MHz": [27.1, -8.16, 3.65], "axis_of_b_in_HSE06": "0.82 0.50 -0.28"}, {"nucleus": "¹⁷O", "count": 1, "place_Å": "0.15 -0.56 -0.84", "from_the_nearest_atom_with_the_most_spin_Å": 2.2, "neighbours": "1 H at 0.99 Å, 1 Si at 1.68 Å and 1 As at 2.20 Å", "spin_on_each_atom": {"HSE06": 0.179, "DD-PBE0": 0.179, "r²SCAN": 0.181, "PBEsol": 0.177}, "spin_in_its_sphere_in_HSE06": {"s": 0.02, "p": 0.151}, "isotropic_a_MHz": {"HSE06": -171, "DD-PBE0": -186, "r²SCAN": -176, "PBEsol": -148}, "core's_part_of_a_in_HSE06_MHz": 23.2, "axial_b_MHz": {"HSE06": -30.9, "DD-PBE0": -31.4, "r²SCAN": -31.7, "PBEsol": -29.4}, "principal_values_in_HSE06_MHz": [-233, -141, -140], "axis_of_b_in_HSE06": "0.31 0.66 0.68", "quadrupole_coupling_eQVzz/h_MHz": {"HSE06": 6.35, "DD-PBE0": 6.44, "r²SCAN": 6.24, "PBEsol": 6.0}, "η_in_HSE06": 0.83}, {"nucleus": "¹⁷O", "count": 1, "place_Å": "1.97 1.64 1.52", "from_the_nearest_atom_with_the_most_spin_Å": 1.73, "neighbours": "1 Si at 1.66 Å and 1 As at 1.73 Å", "spin_on_each_atom": {"HSE06": 0.205, "DD-PBE0": 0.205, "r²SCAN": 0.208, "PBEsol": 0.204}, "spin_in_its_sphere_in_HSE06": {"s": 0.008, "p": 0.181}, "isotropic_a_MHz": {"HSE06": -57.6, "DD-PBE0": -62.6, "r²SCAN": -69.9, "PBEsol": -53.0}, "core's_part_of_a_in_HSE06_MHz": 30.8, "axial_b_MHz": {"HSE06": -38.0, "DD-PBE0": -38.6, "r²SCAN": -38.6, "PBEsol": -35.7}, "principal_values_in_HSE06_MHz": [-134, -19.9, -19.4], "axis_of_b_in_HSE06": "0.29 0.64 0.71", "quadrupole_coupling_eQVzz/h_MHz": {"HSE06": -7.43, "DD-PBE0": -7.69, "r²SCAN": -7.12, "PBEsol": -6.85}, "η_in_HSE06": 0.52}, {"nucleus": "¹⁷O", "count": 1, "place_Å": "-0.03 2.51 -0.03", "from_the_nearest_atom_with_the_most_spin_Å": 1.71, "neighbours": "1 Si at 1.66 Å and 1 As at 1.71 Å", "spin_on_each_atom": {"HSE06": 0.106, "DD-PBE0": 0.103, "r²SCAN": 0.106, "PBEsol": 0.11}, "spin_in_its_sphere_in_HSE06": {"s": 0.005, "p": 0.092}, "isotropic_a_MHz": {"HSE06": -38.5, "DD-PBE0": -40.4, "r²SCAN": -44.6, "PBEsol": -37.6}, "core's_part_of_a_in_HSE06_MHz": 15.6, "axial_b_MHz": {"HSE06": -20.2, "DD-PBE0": -20.2, "r²SCAN": -20.3, "PBEsol": -19.5}, "principal_values_in_HSE06_MHz": [-78.8, -18.6, -18.0], "axis_of_b_in_HSE06": "-0.46 0.85 0.24", "quadrupole_coupling_eQVzz/h_MHz": {"HSE06": -8.07, "DD-PBE0": -8.32, "r²SCAN": -7.79, "PBEsol": -7.52}, "η_in_HSE06": 0.37}, {"nucleus": "¹⁷O", "count": 1, "place_Å": "-0.46 0.45 1.71", "from_the_nearest_atom_with_the_most_spin_Å": 1.72, "neighbours": "1 Si at 1.65 Å and 1 As at 1.72 Å", "spin_on_each_atom": {"HSE06": 0.041, "DD-PBE0": 0.039, "r²SCAN": 0.04, "PBEsol": 0.045}, "spin_in_its_sphere_in_HSE06": {"s": 0.005, "p": 0.033}, "isotropic_a_MHz": {"HSE06": -46.6, "DD-PBE0": -46.0, "r²SCAN": -47.9, "PBEsol": -48.9}, "core's_part_of_a_in_HSE06_MHz": 4.69, "axial_b_MHz": {"HSE06": -7.92, "DD-PBE0": -7.87, "r²SCAN": -7.79, "PBEsol": -7.84}, "principal_values_in_HSE06_MHz": [-62.4, -38.8, -38.5], "axis_of_b_in_HSE06": "-0.57 0.00 0.82", "quadrupole_coupling_eQVzz/h_MHz": {"HSE06": -8.35, "DD-PBE0": -8.57, "r²SCAN": -8.09, "PBEsol": -7.82}, "η_in_HSE06": 0.25}, {"nucleus": "²⁹Si", "count": 1, "place_Å": "-1.95 0.72 2.35", "from_the_nearest_atom_with_the_most_spin_Å": 3.19, "neighbours": "4 O at 1.60 to 1.65 Å", "spin_on_each_atom": {"HSE06": 0.005, "DD-PBE0": 0.005, "r²SCAN": 0.005, "PBEsol": 0.006}, "spin_in_its_sphere_in_HSE06": {"s": 0.002, "p": 0.003, "d": 0.001}, "isotropic_a_MHz": {"HSE06": -15.4, "DD-PBE0": -14.4, "r²SCAN": -15.8, "PBEsol": -17.5}, "axial_b_MHz": {"HSE06": -1.5, "DD-PBE0": -1.48, "r²SCAN": -1.46, "PBEsol": -1.53}, "principal_values_in_HSE06_MHz": [-18.4, -13.9, -13.8], "axis_of_b_in_HSE06": "0.94 -0.18 -0.29"}, {"nucleus": "¹⁷O", "count": 1, "place_Å": "3.19 1.77 3.74", "from_the_nearest_atom_with_the_most_spin_Å": 4.13, "neighbours": "2 Si at 1.60 to 1.61 Å", "spin_on_each_atom": {"HSE06": 0.013, "DD-PBE0": 0.01, "r²SCAN": 0.016, "PBEsol": 0.019}, "spin_in_its_sphere_in_HSE06": {"s": 0.001, "p": 0.011}, "isotropic_a_MHz": {"HSE06": -5.01, "DD-PBE0": -5.01, "r²SCAN": -6.17, "PBEsol": -4.97}, "core's_part_of_a_in_HSE06_MHz": 1.77, "axial_b_MHz": {"HSE06": -2.35, "DD-PBE0": -1.97, "r²SCAN": -2.88, "PBEsol": -3.27}, "principal_values_in_HSE06_MHz": [-9.71, -2.71, -2.62], "axis_of_b_in_HSE06": "0.51 -0.26 0.82", "quadrupole_coupling_eQVzz/h_MHz": {"HSE06": -5.15, "DD-PBE0": -5.26, "r²SCAN": -4.89, "PBEsol": -4.83}, "η_in_HSE06": 0.28}], "agreement_between_methods": {"about": "Each is against HSE06. The overlap is 1 − Σ|s − s′|/Σ(|s| + |s′|) over all atoms, and is 1 where their spins are the same. The counts and the mean are over the shells above that have a principal value of 5 MHz or more in HSE06, and the mean is of the changes' sizes, in the principal value whose axis lies nearest to that of HSE06's largest.", "DD-PBE0": {"overlap_of_the_atoms'_spins": 0.98, "shells_with_the_same_sign_of_a": "8 of 8", "same_strongest_shell": true, "mean_change_in_the_largest_principal_value_percent": 4}, "r²SCAN": {"overlap_of_the_atoms'_spins": 0.98, "shells_with_the_same_sign_of_a": "8 of 8", "same_strongest_shell": true, "mean_change_in_the_largest_principal_value_percent": 6}, "PBEsol": {"overlap_of_the_atoms'_spins": 0.96, "shells_with_the_same_sign_of_a": "8 of 8", "same_strongest_shell": true, "mean_change_in_the_largest_principal_value_percent": 8}}, "host_crystal": {"space_group": "P3_221", "primitive_cell_Å": ["4.9192 0.0000 0.0000", "-2.4596 4.2602 0.0000", "0.0000 0.0000 5.4160"], "supercell_matrix": [[-2, 1, 0], [-2, -3, 0], [2, 1, 2]], "nearest_image_Å": 13}, "run_times": ["a rough start in PBEsol or PBEsol+U, an HSE06 relaxation, and the couplings in HSE06 and then in the three other methods, in VASP (145 atoms): 5,994 s on 16 vCPUs (AMD EPYC)."]}